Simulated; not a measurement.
{"formula": "NiAsF", "space_group": "P2_1", "property": "orbital make-up of the electronic states", "method": {"name": "r²SCAN, with Löwdin's projections of the states", "program": "our DFT code", "known_error": "In our tests on 61 crystals, our DFT code and VASP agreed within 0.05 eV on a centre and 1 point on a share nine times in ten, but another choice of orbitals often changes a share by 10 to 60% of itself, and typically moves a centre by 0.1 eV, or by 0.3 for an early metal's d and 0.7 for a metal's p."}, "notes": ["Our DFT code projects the states on free atoms' orbitals, made orthogonal by Löwdin's method, and our own script averages over energy, so counts and shares are approximate.", "A shell's centre is the mean energy of the middle 80% of its filled states, over all its element's atoms, and its marks are the means around their 10% and 90% points. Its count includes its share of the bonds, so a formally empty shell has one too.", "What a shell has below the lowest energy that is counted, as in the 2s bands of N, O and F, is left out, so its count can be short.", "Energies are from the valence-band top, and states are counted down to −12 eV, or −17 for As 4s. A shell may have gaps between its marks, so its centre is a mean and needn't be a level. Weight in a distant band can pull a mark far out, and the centre too.", "The shares of the highest filled and the lowest empty state are means over any states that are degenerate with them. Those within 0.3 eV can differ, since a flatter band nearby can outweigh that state.", "The rest of the states lies in shells that aren't named, such as most elements' outer s, or in no orbital, as between the atoms. Most metals' empty p shells aren't projected on, so their neighbours' counts and shares take in part of that weight.", "The remaining notes are on the crystal's structure and ground state.", "r²SCAN can choose the wrong magnetic order, or give one to a crystal that really has none."], "caution": "The crystal's structure or ground state is in some doubt; see the notes after the results.", "structure": {"cell": {"a": 3.45, "b": 4.258, "c": 5.874, "beta": 93.43}, "sites": [["Ni", "2a", 0.2276, 0, 0.2961], ["As", "2a", 0.298, 0.6989, 0.9624], ["F", "2a", 0.2489, 0.3189, 0.5391]], "relaxed_in": "r²SCAN", "starting_structure": "a calculated one from the Open Quantum Materials Database"}, "values": {"filled_shells": {"Ni 3d": {"electrons_per_atom": 8.5, "centre_eV": -2.13, "lower_mark_eV": -4.6, "upper_mark_eV": -1.0}, "As 4s": {"electrons_per_atom": 1.7, "centre_eV": -10.94, "lower_mark_eV": -13.6, "upper_mark_eV": -4.9}, "As 4p": {"electrons_per_atom": 3.3, "centre_eV": -3.36, "lower_mark_eV": -7.1, "upper_mark_eV": -0.7}, "F 2p": {"electrons_per_atom": 5.7, "centre_eV": -5.55, "lower_mark_eV": -6.8, "upper_mark_eV": -3.0}}, "shares_within_0.3_eV_of_the_valence_band_top_percent": {"Ni 3d": 47, "As 4p": 40, "F 2p": 5, "As 4s": 5, "the rest": 3}, "shares_within_0.3_eV_of_the_conduction_band_bottom_percent": {"Ni 3d": 50, "As 4p": 35, "As 4s": 6, "F 2p": 3, "the rest": 6}, "shares_of_the_highest_filled_state_percent": {"As 4p": 53, "Ni 3d": 36, "F 2p": 6, "As 4s": 3, "the rest": 2}, "shares_of_the_lowest_empty_state_percent": {"Ni 3d": 57, "As 4p": 31, "F 2p": 3, "As 4s": 3, "the rest": 7}}, "ground_state": {"method": "r²SCAN", "program": "our DFT code", "energy_above_hull_meV_per_atom": 349, "magnetic_order": "antiferromagnetic"}, "notes_on_the_results": {"notes": ["The remaining notes are on the crystal's structure and ground state.", "The crystal's relaxation began in space group Pmn2_1 with 6 atoms in the primitive cell, and didn't keep that symmetry.", "Against the structure on which the magnetic orders were first compared, the lowest one's relaxation strains the crystal by up to 5.2% and shifts atoms by up to 0.16 Å.", "Without a U, the gap in r²SCAN of a compound with moments on an open d shell can be several times too narrow."]}, "run_times": {"this_property": ["Our DFT code, r²SCAN single point with density of states (12 atoms, 175 k-points, 1,170-point k-mesh for the density of states, spin-polarised): 57 s on 16 vCPUs (AMD EPYC)."]}}